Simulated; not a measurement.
{"formula": "ScNbGe", "space_group": "P4/nmm", "property": "orbital make-up of the electronic states", "method": {"name": "r²SCAN, with Löwdin's projections of the states", "program": "our DFT code", "known_error": "In our tests on 61 crystals, our DFT code and VASP agreed within 0.05 eV on a centre and 1 point on a share nine times in ten, but another choice of orbitals often changes a share by 10 to 60% of itself, and typically moves a centre by 0.1 eV, or by 0.3 for an early metal's d and 0.7 for a metal's p."}, "notes": ["Our DFT code projects the states on free atoms' orbitals, made orthogonal by Löwdin's method, and our own script averages over energy, so counts and shares are approximate.", "A shell's centre is the mean energy of the middle 80% of its filled states, over all its element's atoms, and its marks are the means around their 10% and 90% points. Its count includes its share of the bonds, so a formally empty shell has one too.", "Energies are from the Fermi level, and states are counted down to −17 eV. A shell may have gaps between its marks, so its centre is a mean and needn't be a level. Weight in a distant band can pull a mark far out, and the centre too.", "Densities of states are of both spins, and are converged to about 5%, except beside narrow peaks and in dips. Those at the Fermi level are averaged over about 0.1 eV, so beside a steep edge they take in its tail.", "The rest of the states lies in shells that aren't named, such as most elements' outer s, or in no orbital, as between the atoms. Most metals' empty p shells aren't projected on, so their neighbours' counts and shares take in part of that weight.", "The d shell of Sc is wide enough to take in part of the neighbours' states, so its weight in the filled states and at the Fermi level can be too high.", "The remaining notes are on the crystal's structure and ground state.", "r²SCAN can give a metal moments that are too large, or that the real one lacks, and can choose the wrong order."], "values": {"filled_shells": {"Sc 3d": {"electrons_per_atom": 1.8, "centre_eV": -1.72, "lower_mark_eV": -5.3, "upper_mark_eV": -0.2}, "Nb 4d": {"electrons_per_atom": 4.3, "centre_eV": -2.11, "lower_mark_eV": -4.9, "upper_mark_eV": -0.7}, "Ge 4s": {"electrons_per_atom": 1.4, "centre_eV": -8.96, "lower_mark_eV": -9.6, "upper_mark_eV": -6.5}, "Ge 4p": {"electrons_per_atom": 3.2, "centre_eV": -2.77, "lower_mark_eV": -4.4, "upper_mark_eV": -1.1}}, "states_at_the_fermi_level_per_eV_per_atom": 0.45, "mean_states_per_eV_per_atom_in_ranges_from_the_fermi_level": {"−1.5 to 0 eV": 0.72, "−0.3 to 0 eV": 0.51, "0 to 0.3 eV": 0.53, "0 to 1.5 eV": 0.64}, "shares_at_the_fermi_level_percent": {"Sc 3d": 49, "Nb 4d": 39, "Ge 4p": 6, "the rest": 6}, "states_at_the_fermi_level_per_eV_per_atom_of_its_element": {"Sc 3d": 0.66, "Nb 4d": 0.53, "Ge 4s": 0.007, "Ge 4p": 0.079}}, "structure": {"origin_choice": 2, "cell": {"a": 3.91, "c": 7.463}, "sites": [["Sc", "2c", 0.25, 0.25, 0.3537], ["Nb", "2a", 0.75, 0.25, 0], ["Ge", "2c", 0.25, 0.25, 0.7371]], "relaxed_in": "r²SCAN", "starting_structure": "a calculated one from the Open Quantum Materials Database"}, "ground_state": {"method": "r²SCAN", "program": "our DFT code", "energy_above_hull_meV_per_atom": 0, "magnetic_order": "ferromagnetic"}, "notes_on_the_results": {"notes": ["Within 1.5 eV of the Fermi level the density of states, per eV and atom and averaged over about 0.1 eV, is highest (1.39) at the lower end of that range. Within 1.5 eV of the Fermi level it is lowest (0.44) at −0.65 eV."]}, "run_times": {"this_property": ["Our DFT code, r²SCAN single point with density of states (6 atoms, 405 k-points, 2,601-point k-mesh for the density of states, spin-polarised): 22 s on 16 vCPUs (AMD EPYC)."]}}